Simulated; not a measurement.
{"case": "F as an interstitial at the interface of Ge on Si(111)", "method": "The results below are calculated by density functional theory, and not measured. Each follows the name of its functional. The learned potential PET-MAD relaxed 156 starting structures. From its lowest, the roomiest holes, forms found in other regions and displacements of the best, r²SCAN in our DFT code (PAW, 500 eV, Gaussian smearing of 0.1 eV) relaxed 40 to 0.02 eV/Å on a shifted 3×3 k-mesh, and gave the listed sites' values on 9×9. The cell keeps the clean superlattice's size. HSE06, also in our DFT code, ran on the whole cell at r²SCAN's structures. Its value is its difference from r²SCAN on 3×3, added to r²SCAN's. Taking that on 2×2 instead moves the energies and shifts that are given by up to 0.01 eV. Band edges are the bulk crystal's in the same functional, placed in the cell by the potential at its atoms. A site has spin only where a moment is given. Nothing has spin–orbit coupling.", "check_against_measurements": "Eight partition energies, of B, P and As between Si or Ge and SiGe and of Be and Zn at junctions on GaAs and InP, were compared with values worked out from measured concentrations, after scaling to the measured alloy where that differed. r²SCAN had the preferred side right in all eight and missed them by 0.05 eV (root mean square), and HSE06 by 0.07 eV, against 0.12 eV for guessing no preference. Arsenic was tested only against Ge, and the values on Si are means over two ordered alloys, of which that with 25% Ge gave P no preference. No measurement tested the segregation energies to the interface itself, the shifts, the offsets, any interstitial, any other dopant or host, or any other sort of junction.", "numerical_checks": "In 13 cases at such junctions, r²SCAN single points in VASP came within 0.02 eV of our DFT code's for one segregation energy each and any shift, and a finer k-mesh moved those by up to 0.02 eV. A longer search found no lower site for that energy. In eight more, with Li, Na, Cu, Br, Tl, Pb, Sc and Cd, r²SCAN in VASP came within 0.03 eV.", "limits": "This is one ordered interface at 0 K, with one dopant atom in each cell. It has no steps, dislocations, vacancies, clusters or second phases, which can dominate a real sample, and nothing tests whether so much of the dopant would dissolve.", "interface": "Calculated figures here are r²SCAN's, unless another method is named. The cell is a coherent (111) superlattice of 28 Å of Si and 30 Å of Ge, in the diamond structure, at r²SCAN's lattice constant of Si (a = 5.444 Å). The Ge is compressed by 4.1% in the plane. The interfaces lie between bilayers. In r²SCAN the clean cell has a gap of only 0.11 eV on a k-mesh through Γ, so a small shift of the bands can move charge between the layers. The atoms and the period were relaxed in r²SCAN from the ideal lattice's sites. No intermixed or stepped interface was tried, and there are no dislocations.", "definitions": "The segregation energy is that of the cell with F on the lowest site found at the interface, less that with it on the lowest found in one side's interior, both as an interstitial. It is negative where the dopant prefers the interface, which reaches from about 3.2 Å under the boundary to 3.3 Å over it. The boundary is the height at which Si, below, meets Ge. The energies in sites count from that lowest site at the interface. Every cell is neutral and has one dopant, so in an interior too the dopants form a sheet. Its carriers can pass to the other side, 1 to 2 nm away, so that reference isn't a bulk crystal's at a set Fermi level. The shift is the rise that the dopant gives to the bands of Ge against those of Si, from the electrostatic potential at each side's deep atoms, followed along its slope to the boundary. Only one of the cell's two interfaces is doped. An offset is the edge of Ge less that of Si. F was also tried in place of Ge or Si, with DFT only where the potential put that near the lowest. Sites that replace different atoms are compared at the chemical potentials that the crystals Si and Ge set.", "warnings": ["There is no value at a lower density, so how far the results are from a lone dopant's is untested.", "Some of these results are doubtful; see the notes after them."], "dopant_density_in_1e14_per_cm2": 1.95, "segregation_energy_eV": {"from the interior of Si": {"r2SCAN": 0.0, "HSE06": 0.11}, "from the interior of Ge": {"r2SCAN": -0.03, "HSE06": -0.04}}, "band_offset_shift_eV": {"r2SCAN": null, "HSE06": null}, "lowest_site_at_the_interface": {"relaxed_in": "r2SCAN", "place": "the interface", "sort": "as an interstitial", "height_over_the_boundary_A": -0.4, "neighbours": "1 Si at 1.80 Å"}, "partition_energy_eV": {"inside Ge less inside Si": {"r2SCAN": 0.03, "HSE06": 0.15}}, "band_offsets_eV": {"r2SCAN": {"clean": {"valence": 0.84, "conduction": 0.27}}, "HSE06": {"clean": {"valence": 0.95, "conduction": 0.35}}}, "over_all_sorts_of_site_in_r2SCAN": {"lowest_sort": {"at the interface": "in place of Ge", "inside Si": "as an interstitial", "inside Ge": "as an interstitial"}, "segregation_energy_eV": {"from the interior of Si": -0.18, "from the interior of Ge": -0.22}, "band_offset_shift_eV": null}, "sites": [{"relaxed_in": "r2SCAN", "place": "the interior of Si", "sort": "as an interstitial", "height_over_the_boundary_A": -15.7, "neighbours": "2 Si at 1.77 Å", "counts_as_the_interface": false, "energy_eV": {"r2SCAN": 0.0, "HSE06": -0.11}}, {"relaxed_in": "r2SCAN", "place": "the interface", "sort": "as an interstitial", "height_over_the_boundary_A": -3.2, "neighbours": "2 Si at 1.77 Å", "counts_as_the_interface": true, "energy_eV": {"r2SCAN": 0.03, "HSE06": -0.07}, "band_offset_shift_eV": {"r2SCAN": null, "HSE06": null}}, {"relaxed_in": "r2SCAN", "place": "the interface", "sort": "as an interstitial", "height_over_the_boundary_A": -0.4, "neighbours": "1 Si at 1.80 Å", "counts_as_the_interface": true, "energy_eV": {"r2SCAN": 0.0, "HSE06": 0.0}, "band_offset_shift_eV": {"r2SCAN": null, "HSE06": null}}, {"relaxed_in": "r2SCAN", "place": "the interface", "sort": "as an interstitial", "height_over_the_boundary_A": 0.1, "neighbours": "1 Si at 1.66 Å", "largest_move_of_another_atom_A": 0.9, "counts_as_the_interface": true, "energy_eV": {"r2SCAN": 0.08}, "band_offset_shift_eV": {"r2SCAN": null}}, {"relaxed_in": "r2SCAN", "place": "the first atomic layer of Ge", "sort": "in place of Ge", "height_over_the_boundary_A": 0.1, "neighbours": "1 Si at 1.62 Å", "replaces_atom": 73, "moved_off_that_site_A": 1.1, "counts_as_the_interface": true, "energy_eV": {"r2SCAN": -0.19, "HSE06": -0.26}, "band_offset_shift_eV": {"r2SCAN": null, "HSE06": null}}, {"relaxed_in": "r2SCAN", "place": "the interface", "sort": "as an interstitial", "height_over_the_boundary_A": 3.0, "neighbours": "7 Ge at 2.37 to 2.75 Å", "counts_as_the_interface": true, "energy_eV": {"r2SCAN": 0.12}, "band_offset_shift_eV": {"r2SCAN": null}}, {"relaxed_in": "r2SCAN", "place": "the interior of Ge", "sort": "as an interstitial", "height_over_the_boundary_A": 13.6, "neighbours": "7 Ge at 2.38 to 2.75 Å", "counts_as_the_interface": false, "energy_eV": {"r2SCAN": 0.03, "HSE06": 0.04}}, {"relaxed_in": "r2SCAN", "place": "the interior of Ge", "sort": "as an interstitial", "height_over_the_boundary_A": 16.3, "neighbours": "7 Ge at 2.38 to 2.75 Å", "counts_as_the_interface": false, "energy_eV": {"r2SCAN": 0.03}}], "change_in_an_electrons_potential_energy": {"about": "In r²SCAN, with the dopant on that lowest site: the median over the other atoms in slices of 4 Å, against the deep atoms of Si.", "height_over_the_boundary_A": [-27, -22, -17, -14, -10, -6, -2, 2, 6, 10, 14, 18, 22, 26, 29], "eV": [-0.29, -0.19, -0.08, -0.01, 0.09, 0.25, 0.34, 0.03, -0.2, -0.32, -0.39, -0.42, -0.42, -0.4, -0.35]}, "why_null": ["For r²SCAN's shift, HSE06's shift, the shift over all sorts of site and a shift in sites: the doped cell has a partly filled band or bent bands, so that the shift depends on where it's read."], "structures": {"about": "Cartesian positions in Å, both relaxed in r²SCAN. The doped one has the lowest site at the interface, and began from PET-MAD's relaxed structure. Atoms count from 1.", "cell": [[7.6995, 0.0, 0.0], [-3.8497, 6.668, 0.0], [0.0, 0.0, 58.1917]], "boundary_z": 27.82, "clean": ["Si 0.001 -0.001 0.702", "Si -1.924 3.333 0.703", "Si 3.851 0.000 0.702", "Si 1.926 3.333 0.702", "Si 0.001 2.222 1.483", "Si -1.924 5.556 1.483", "Si 3.851 2.222 1.483", "Si 1.926 5.556 1.483", "Si 0.001 2.222 3.841", "Si -1.924 5.556 3.841", "Si 3.850 2.222 3.841", "Si 1.925 5.556 3.841", "Si 1.926 1.111 4.627", "Si 0.001 4.445 4.627", "Si 5.775 1.111 4.627", "Si 3.850 4.445 4.627", "Si 1.925 1.111 6.984", "Si 0.000 4.445 6.984", "Si 5.774 1.111 6.983", "Si 3.850 4.445 6.983", "Si 0.000 0.000 7.769", "Si -1.925 3.334 7.769", "Si 3.850 0.000 7.769", "Si 1.925 3.334 7.769", "Si -0.001 0.000 10.125", "Si -1.926 3.334 10.125", "Si 3.849 0.000 10.125", "Si 1.924 3.334 10.125", "Si 0.000 2.223 10.910", "Si -1.925 5.557 10.911", "Si 3.849 2.223 10.911", "Si 1.924 5.557 10.911", "Si -0.001 2.223 13.267", "Si -1.926 5.557 13.267", "Si 3.848 2.223 13.267", "Si 1.924 5.557 13.267", "Si 1.924 1.112 14.052", "Si -0.001 4.446 14.052", "Si 5.774 1.112 14.052", "Si 3.849 4.446 14.052", "Si 1.923 1.112 16.409", "Si -0.002 4.446 16.409", "Si 5.773 1.112 16.409", "Si 3.848 4.446 16.409", "Si -0.001 0.001 17.194", "Si -1.926 3.335 17.194", "Si 3.848 0.001 17.194", "Si 1.923 3.335 17.194", "Si -0.002 0.001 19.551", "Si -1.927 3.335 19.551", "Si 3.848 0.001 19.551", "Si 1.923 3.335 19.551", "Si -0.002 2.224 20.336", "Si -1.927 5.558 20.336", "Si 3.848 2.224 20.336", "Si 1.923 5.558 20.336", "Si -0.003 2.224 22.693", "Si -1.928 5.558 22.693", "Si 3.847 2.224 22.693", "Si 1.922 5.558 22.693", "Si 1.922 1.113 23.478", "Si -0.002 4.447 23.478", "Si 5.772 1.113 23.478", "Si 3.847 4.447 23.478", "Si 1.922 1.113 25.837", "Si -0.003 4.447 25.837", "Si 5.772 1.113 25.837", "Si 3.847 4.447 25.837", "Si -0.003 0.001 26.617", "Si -1.927 3.335 26.617", "Si 3.847 0.002 26.617", "Si 1.922 3.335 26.617", "Ge -0.003 0.001 29.015", "Ge -1.927 3.336 29.015", "Ge 3.847 0.002 29.015", "Ge 1.922 3.335 29.015", "Ge -0.002 2.224 29.899", "Ge -1.927 5.558 29.899", "Ge 3.847 2.224 29.899", "Ge 1.922 5.558 29.899", "Ge -0.003 2.223 32.340", "Ge -1.928 5.557 32.340", "Ge 3.847 2.224 32.340", "Ge 1.922 5.558 32.340", "Ge 1.923 1.112 33.221", "Ge -0.002 4.446 33.221", "Ge 5.772 1.112 33.221", "Ge 3.847 4.446 33.221", "Ge 1.923 1.112 35.664", "Ge -0.002 4.446 35.665", "Ge 5.772 1.112 35.664", "Ge 3.847 4.446 35.664", "Ge -0.002 0.001 36.546", "Ge -1.927 3.335 36.546", "Ge 3.848 0.001 36.546", "Ge 1.923 3.334 36.546", "Ge -0.002 0.001 38.989", "Ge -1.926 3.334 38.990", "Ge 3.848 0.000 38.990", "Ge 1.924 3.334 38.990", "Ge -0.001 2.223 39.871", "Ge -1.926 5.557 39.871", "Ge 3.849 2.223 39.871", "Ge 1.924 5.557 39.871", "Ge -0.001 2.222 42.315", "Ge -1.926 5.557 42.315", "Ge 3.849 2.223 42.315", "Ge 1.924 5.556 42.315", "Ge 1.925 1.111 43.196", "Ge -0.001 4.445 43.196", "Ge 5.774 1.111 43.196", "Ge 3.849 4.445 43.196", "Ge 1.925 1.111 45.640", "Ge 0.000 4.445 45.640", "Ge 5.775 1.111 45.640", "Ge 3.850 4.445 45.640", "Ge 0.000 -0.001 46.521", "Ge -1.925 3.333 46.522", "Ge 3.850 -0.001 46.521", "Ge 1.925 3.334 46.522", "Ge 0.001 -0.001 48.965", "Ge -1.924 3.333 48.965", "Ge 3.850 -0.001 48.965", "Ge 1.925 3.333 48.965", "Ge 0.001 2.222 49.847", "Ge -1.924 5.556 49.847", "Ge 3.851 2.221 49.847", "Ge 1.926 5.556 49.847", "Ge 0.001 2.222 52.290", "Ge -1.924 5.556 52.290", "Ge 3.850 2.222 52.290", "Ge 1.926 5.556 52.290", "Ge 1.926 1.110 53.171", "Ge 0.001 4.444 53.171", "Ge 5.776 1.111 53.171", "Ge 3.851 4.444 53.171", "Ge 1.926 1.111 55.612", "Ge 0.001 4.445 55.612", "Ge 5.775 1.111 55.612", "Ge 3.851 4.445 55.612", "Ge 0.001 -0.001 56.497", "Ge -1.924 3.333 56.497", "Ge 3.851 -0.001 56.497", "Ge 1.926 3.333 56.497"], "doped": ["Si 0.010 -0.015 0.665", "Si -1.915 3.319 0.665", "Si 3.860 -0.015 0.665", "Si 1.935 3.319 0.665", "Si 0.011 2.208 1.442", "Si -1.914 5.542 1.442", "Si 3.860 2.208 1.442", "Si 1.935 5.542 1.442", "Si 0.010 2.211 3.797", "Si -1.914 5.545 3.797", "Si 3.860 2.211 3.797", "Si 1.935 5.545 3.797", "Si 1.936 1.100 4.579", "Si 0.011 4.434 4.578", "Si 5.785 1.100 4.579", "Si 3.861 4.434 4.578", "Si 1.935 1.103 6.932", "Si 0.011 4.437 6.931", "Si 5.785 1.103 6.932", "Si 3.860 4.437 6.932", "Si 0.011 -0.008 7.714", "Si -1.914 3.326 7.713", "Si 3.861 -0.008 7.713", "Si 1.936 3.326 7.714", "Si 0.010 -0.005 10.067", "Si -1.914 3.329 10.066", "Si 3.860 -0.005 10.067", "Si 1.935 3.329 10.067", "Si 0.010 2.218 10.848", "Si -1.914 5.552 10.849", "Si 3.861 2.218 10.847", "Si 1.936 5.552 10.849", "Si 0.010 2.221 13.201", "Si -1.914 5.555 13.202", "Si 3.861 2.221 13.200", "Si 1.935 5.555 13.203", "Si 1.936 1.112 13.981", "Si 0.010 4.443 13.984", "Si 5.785 1.110 13.985", "Si 3.861 4.443 13.983", "Si 1.936 1.117 16.333", "Si 0.010 4.446 16.337", "Si 5.785 1.113 16.339", "Si 3.861 4.446 16.337", "Si 0.014 0.002 17.114", "Si -1.915 3.336 17.123", "Si 3.857 0.002 17.115", "Si 1.935 3.338 17.122", "Si 0.016 0.005 19.465", "Si -1.916 3.337 19.477", "Si 3.853 0.005 19.467", "Si 1.935 3.344 19.477", "Si 0.011 2.224 20.253", "Si -1.916 5.559 20.265", "Si 3.857 2.224 20.255", "Si 1.935 5.577 20.244", "Si 0.009 2.219 22.605", "Si -1.917 5.554 22.624", "Si 3.856 2.218 22.608", "Si 1.935 5.596 22.593", "Si 1.930 1.114 23.407", "Si 0.033 4.449 23.365", "Si 5.781 1.143 23.439", "Si 3.830 4.447 23.368", "Si 1.930 1.073 25.767", "Si 0.080 4.444 25.705", "Si 5.783 1.271 25.802", "Si 3.785 4.444 25.708", "Si -0.064 0.026 26.516", "Si -1.925 3.596 26.632", "Si 3.915 0.028 26.518", "Si 1.927 3.295 26.523", "Ge 0.014 -0.062 28.948", "Ge -1.923 3.198 29.033", "Ge 3.842 -0.056 28.951", "Ge 1.926 3.293 28.947", "Ge 0.018 2.145 29.895", "Ge -1.933 5.470 29.893", "Ge 3.813 2.152 29.897", "Ge 1.916 5.529 29.859", "Ge 0.016 2.178 32.329", "Ge -1.926 5.528 32.329", "Ge 3.833 2.178 32.330", "Ge 1.925 5.509 32.301", "Ge 1.917 1.071 33.252", "Ge -0.008 4.411 33.210", "Ge 5.768 1.071 33.193", "Ge 3.843 4.411 33.212", "Ge 1.925 1.076 35.679", "Ge 0.004 4.407 35.649", "Ge 5.774 1.074 35.637", "Ge 3.844 4.408 35.650", "Ge -0.011 -0.036 36.542", "Ge -1.930 3.299 36.530", "Ge 3.852 -0.037 36.542", "Ge 1.920 3.303 36.552", "Ge -0.003 -0.033 38.980", "Ge -1.924 3.300 38.971", "Ge 3.855 -0.035 38.980", "Ge 1.926 3.304 38.987", "Ge -0.004 2.192 39.863", "Ge -1.927 5.524 39.858", "Ge 3.850 2.191 39.862", "Ge 1.923 5.526 39.873", "Ge 0.002 2.192 42.302", "Ge -1.922 5.525 42.298", "Ge 3.854 2.192 42.301", "Ge 1.928 5.527 42.308", "Ge 1.926 1.082 43.182", "Ge -0.001 4.416 43.186", "Ge 5.776 1.084 43.188", "Ge 3.852 4.416 43.186", "Ge 1.930 1.083 45.621", "Ge 0.004 4.417 45.624", "Ge 5.780 1.084 45.626", "Ge 3.856 4.417 45.624", "Ge 0.004 -0.026 46.506", "Ge -1.921 3.308 46.508", "Ge 3.853 -0.026 46.506", "Ge 1.928 3.307 46.505", "Ge 0.007 -0.025 48.944", "Ge -1.918 3.309 48.946", "Ge 3.857 -0.025 48.944", "Ge 1.932 3.309 48.943", "Ge 0.006 2.199 49.826", "Ge -1.919 5.533 49.827", "Ge 3.855 2.199 49.826", "Ge 1.931 5.533 49.825", "Ge 0.009 2.201 52.264", "Ge -1.916 5.535 52.265", "Ge 3.858 2.201 52.264", "Ge 1.934 5.535 52.264", "Ge 1.932 1.091 53.145", "Ge 0.008 4.425 53.144", "Ge 5.782 1.091 53.144", "Ge 3.857 4.425 53.145", "Ge 1.935 1.093 55.581", "Ge 0.010 4.427 55.581", "Ge 5.784 1.093 55.581", "Ge 3.859 4.427 55.581", "Ge 0.009 -0.018 56.463", "Ge -1.915 3.316 56.463", "Ge 3.859 -0.018 56.463", "Ge 1.934 3.316 56.463", "F -1.914 5.255 27.336"]}, "notes_on_the_results": {"warnings": ["At the interface r²SCAN puts F 0.19 eV lower in place of Ge, so the main values aren't those of its lowest site.", "HSE06 puts another of the sites 0.07 eV under r²SCAN's lowest, which the main values keep."]}, "run_times": ["r²SCAN relaxation in our DFT code, 42 runs (144 to 145 atoms): 101 to 693 s each on 16 vCPUs (AMD EPYC).", "search of the dopant's sites with the learned potential PET-MAD (144 atoms): 356 s on 16 vCPUs (AMD EPYC).", "r²SCAN single point in our DFT code, 20 runs (2 to 145 atoms): 4 to 430 s each on 16 vCPUs (AMD EPYC).", "r²SCAN single point in our DFT code, 9 runs (144 to 145 atoms): 250 to 663 s each on 32 vCPUs (AMD EPYC).", "HSE06 single point in our DFT code (144 atoms): 297 s on 60 vCPUs (Intel Xeon).", "HSE06 single point in our DFT code, 5 runs (144 to 145 atoms): 227 to 295 s each on 32 vCPUs (AMD EPYC).", "HSE06 single point in our DFT code, 7 runs (2 to 145 atoms): 5 to 387 s each on 16 vCPUs (AMD EPYC, Intel Xeon).", "r²SCAN band edges of a bulk crystal in our DFT code, 4 runs (2 atoms): 3 to 5 s each on 16 vCPUs (AMD EPYC).", "HSE06 band edges of a bulk crystal in our DFT code, 2 runs (2 atoms): 6 to 8 s each on 16 vCPUs (AMD EPYC)."]}